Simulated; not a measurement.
{"formula": "BiRhBr6", "space_group": "C2", "property": "effective masses", "method": {"name": "r²SCAN+rVV10 without spin–orbit coupling or phonons, as the bare bands' conductivity masses, averaged over each edge's carriers at 300 K", "program": "The DFT code and BoltzTraP2 26.3.1", "known_error": "We have no test on the edges of a gap that may lie between d levels, whose masses depend strongly on the functional."}, "notes": ["The layers lie in the ab plane.", "A carrier's mass is the harmonic mean over directions.", "The distance to the next band is the least at one k-point, among the states within 0.1 eV of the edge.", "Spin–orbit coupling on its heavy atoms can change the masses markedly.", "Coordinates of k are in the reciprocal axes of the conventional cell.", "The remaining notes are on the crystal's structure and ground state.", "In our tests on compounds of Rh, Ir, Pd, Pt or Au with oxygen or a halogen, the gap in r²SCAN+rVV10 was typically 30 to 50% narrower than HSE06's, which may itself be too wide."], "values": {"electron_mass_mₑ": 1.6, "electron_masses_by_direction_mₑ": {"at 8° from [101]": 0.75, "along b": 2.6, "at 6° from [10−1]": 5.0}, "electron_mass_within_layers_mₑ": 2.4, "electron_density_of_states_mass_mₑ": 2.0, "effective_density_of_conduction_states_at_300_K_per_cm3": 7.1e+19, "conduction_bottom_at": "zone-boundary point k = (0, 1, 0.5)", "distance_to_the_next_conduction_band_eV": 0.23, "hole_mass_mₑ": 2.4, "hole_masses_by_direction_mₑ": {"at 18° from the normal to the bc plane": 1.7, "at 18° from c": 2.9, "along b": 3.4}, "hole_mass_within_layers_mₑ": 2.5, "hole_density_of_states_mass_mₑ": 2.5, "effective_density_of_valence_states_at_300_K_per_cm3": 1e+20, "valence_top_at": "zone-boundary point k = (0, 0, 0.5)", "distance_to_the_next_valence_band_eV": 0.42}, "structure": {"cell": {"a": 6.79, "b": 11.78, "c": 6.545, "beta": 109.93}, "sites": [["Bi", "2a", 0, 0, 0], ["Rh", "2a", 0, 0.6676, 0], ["Br", "4c", 0.2206, 0.6717, 0.7629], ["Br", "4c", 0.2311, 0.8125, 0.249], ["Br", "4c", 0.2219, 0.5182, 0.2453]], "relaxed_in": "r²SCAN+rVV10", "starting_structure": "a calculated one from the Open Quantum Materials Database"}, "ground_state": {"method": "r²SCAN+rVV10", "program": "dft", "energy_above_hull_meV_per_atom": 32, "magnetic_order": "none"}, "run_times": {"this_property": ["r²SCAN+rVV10 single point with band energies, 5 runs (8 atoms, 36 k-points): from 12 s (bands at 103 k-points) to 27 s (bands at 320 k-points) on 16 vCPUs (Intel Xeon), summing to 92 s.", "BoltzTraP2, band interpolation and Boltzmann transport (8 atoms, 4 bands, 425 irreducible k-points): 6 s on 4 vCPUs (AMD EPYC).", "Together these used 25 vCPU-minutes."]}}